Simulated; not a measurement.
{"material": "amorphous SiO₂/largely crystalline HfO₂ with an oxide layer of In, at 10.9×10¹⁴ cations/cm²", "family": "thinner and thicker dipole layers between amorphous silica and largely crystalline hafnia", "design": {"dopant": "In", "codopant": null, "share": 50, "cations": 12}, "added_cations_1e14_per_cm2": {"In": 10.88}, "method": "Learned potentials made this structure. NEP89 quenched the two films, and PET-MAD relaxed them, and then, with every mass set to 25 u, melted the middle of the stack at 5000 K, held it at 3200 K for 4.5 ps, cooled it to 1400 K in 9 ps and then to 100 K, and relaxed it. r²SCAN at 500 eV (PAW, Γ point, dipole correction) then relaxed it for up to 12 steps, towards 0.12 eV/Å. Atoms tagged 0 stayed where the potentials put them, and those tagged 2 moved as one body. The undoped stacks' and crystalline oxides' values were calculated beforehand in the DFT code, with the same PAW files. A threshold shift is the vacuum step of a blank, which is the same stack with a layer of HfO₂, less this stack's. The blank's layer has as many cations as this one. What HSE06 adds to the blank is taken from a blank with eight. No cell was tested for whether bonds still join the silica to the hafnia.", "check_against_measurements": "At this dose the method failed its check. With La, Al and Y, mean shifts from the blank were 0.37 V off, where predicting no shift gives 0.29, though the three came out in the measured order. From the stack with no layer, which wasn't the check's zero, they were 0.20 V off. The measured values were interpolated or scaled from other doses, and the other elements and quantities are unchecked at this one. No measured shift was compared for In.", "limits": "There is no silicon channel, gate metal or fixed charge, and the layer was put at the interface by hand. The potentials have no explicit long-range electrostatics. PET-MAD's energies favour large dipoles more than r²SCAN's do, so it probably exaggerates differences between layers. The slab's free faces can set its gap. The melt's height is fixed by an assumed volume for each oxide, which the added thickness mostly repeats.", "note": "This is one small glass. Its step scatters from glass to glass by 0.6 to 1.2 V, depending on the layer, so only the mean of many is a prediction. A state's shares are as the DFT code divides it among the atoms, and another division would give other shares.", "zero_of_the_shifts": "The blank only adds HfO₂ to HfO₂, which should shift nothing, yet its vacuum step lies 0.41 ± 0.05 V from that of the stack with no layer, for an unknown cause. So the zero of these shifts is unsure by about that much, and those from the blank were mostly more negative than the measured ones. This layer's mean shift is negative from the blank and positive from the stack with no layer, so the calculation doesn't show which way it moves a threshold.", "threshold_shift_of_all_cells_V": {"mean": -0.212, "standard_error": 0.07, "cells": 126, "mean_from_the_stack_with_no_layer": 0.197}, "r2SCAN": {"vacuum_step_hafnia_less_silica_eV": -0.274, "slab_gap_eV": 2.397, "highest_filled_state_shares": {"O": 0.94, "Si": 0.0, "Hf": 0.06, "In": 0.0}, "lowest_empty_state_shares": {"O": 0.56, "Si": 0.04, "Hf": 0.03, "In": 0.36}, "threshold_shift_V": -0.287, "largest_force_left_eV_per_angstrom": 0.918, "dopants": {"In": {"effective_coordination_number": 5.16, "oxygen_bond_angstrom": 2.161, "share_of_its_oxygens_on_Si": 0.59, "share_of_its_oxygens_on_Hf": 0.36}}, "Si_O_Si_bridges": 39, "oxygens_on_one_Si": 19, "O_O_bonds": 0}, "structure_from_the_learned_potentials": {"cell_angstrom": [10.5, 10.5, 30.0], "elements": "O O Si Si Si O O O Si O O Si O O Si O Si O Si Si O O O O O Si O Si O O O O Si O Si Si O O Si O O O O Si O O O O O O Si O O Si O O O O O O Si O Si O Si Si O O O Si Si O O O O O O O Hf O O Hf O Hf O Hf Hf O Hf O Hf Hf O O Hf O O O Hf O O O O O O Hf O O Hf O O Hf O O Hf O Hf O Hf O Hf Hf Hf O Hf O Hf O O O Hf O O O O O O O O O Hf O O Hf O O O O O O In In In In In O In O O In In O In In In O O O O O O O O In", "tags": "111000111001100110111010000111100000001000100111101011110011111010111000221111211121221112211211222122211221112111112111122122111212121122111112111111111111111111111111111111", "positions_angstrom": [[10.453, 8.388, 11.186], [1.387, 5.059, 12.253], [0.449, 5.133, 15.448], [5.177, 0.056, 6.743], [10.236, 8.836, 7.128], [8.065, 0.122, 8.442], [2.592, 0.707, 12.558], [3.884, 1.27, 10.054], [0.435, 8.509, 14.355], [1.141, 4.42, 7.522], [4.697, 5.555, 5.562], [5.117, 2.067, 10.757], [1.534, 2.396, 10.178], [2.021, 5.082, 5.157], [1.091, 3.98, 5.956], [7.146, 7.529, 11.727], [10.218, 6.353, 18.064], [6.965, 6.523, 6.705], [0.107, 9.63, 10.218], [4.936, 4.873, 9.417], [0.975, 6.318, 9.093], [5.476, 10.496, 8.306], [8.079, 6.926, 9.089], [4.266, 1.364, 6.343], [8.49, 2.088, 6.713], [3.159, 6.142, 5.688], [2.283, 10.496, 5.372], [6.702, 0.238, 9.323], [3.238, 3.273, 13.554], [4.971, 3.692, 10.572], [5.986, 5.872, 10.201], [9.384, 10.019, 6.332], [2.674, 8.983, 5.886], [4.204, 9.258, 6.463], [2.622, 1.268, 6.356], [8.585, 3.684, 6.369], [8.774, 4.814, 7.549], [2.877, 6.382, 7.275], [2.318, 1.146, 9.553], [6.706, 0.15, 6.136], [2.934, 7.616, 5.004], [1.292, 8.655, 6.717], [9.852, 0.345, 11.118], [8.154, 0.487, 6.864], [1.854, 2.555, 5.777], [1.703, 10.179, 10.122], [3.33, 5.022, 9.312], [6.502, 8.332, 18.125], [5.291, 1.981, 12.353], [9.471, 7.399, 6.936], [7.329, 0.138, 14.395], [7.084, 4.106, 5.778], [8.747, 5.739, 11.304], [9.898, 0.609, 12.734], [6.487, 1.708, 9.962], [3.932, 9.756, 14.639], [10.009, 3.853, 5.523], [5.543, 4.683, 7.926], [6.904, 9.417, 13.39], [1.8, 5.519, 14.615], [2.306, 6.287, 13.086], [9.498, 4.723, 14.765], [6.302, 8.927, 11.944], [2.164, 1.002, 7.915], [7.497, 6.44, 10.508], [2.068, 5.464, 8.338], [0.067, 2.06, 13.173], [6.641, 9.741, 10.601], [1.879, 7.874, 13.819], [8.352, 6.4, 7.568], [6.032, 5.204, 6.452], [10.206, 9.215, 8.709], [9.347, 3.126, 23.352], [1.841, 9.986, 22.733], [7.058, 8.864, 21.036], [3.076, 1.792, 15.992], [8.112, 10.454, 18.374], [5.474, 4.063, 19.898], [3.284, 8.387, 23.181], [0.71, 8.956, 15.858], [7.693, 4.128, 21.302], [8.042, 8.523, 19.332], [9.926, 8.47, 24.996], [5.91, 3.442, 22.097], [1.872, 1.392, 24.658], [3.053, 1.35, 22.995], [7.51, 4.522, 19.275], [4.976, 5.546, 22.124], [3.955, 0.876, 19.656], [4.101, 3.168, 23.147], [8.659, 1.207, 23.147], [0.609, 9.783, 21.08], [9.859, 8.173, 20.766], [6.783, 4.543, 23.892], [6.016, 10.485, 22.007], [10.306, 1.25, 16.625], [9.738, 6.82, 23.11], [7.185, 7.533, 24.923], [5.909, 6.407, 23.971], [0.29, 6.234, 16.57], [9.852, 9.962, 22.856], [1.477, 3.342, 22.858], [1.953, 8.438, 24.811], [6.743, 1.939, 23.096], [5.211, 0.821, 17.89], [0.598, 6.713, 24.571], [1.695, 6.602, 22.873], [10.422, 10.364, 19.271], [3.703, 4.733, 19.362], [2.46, 4.879, 21.025], [1.864, 4.817, 24.881], [5.832, 7.159, 21.002], [0.962, 3.675, 16.07], [0.059, 2.724, 19.124], [5.344, 6.85, 17.621], [7.341, 6.548, 19.812], [8.692, 5.03, 23.112], [6.58, 5.2, 17.434], [1.058, 3.165, 20.798], [6.078, 0.975, 15.001], [0.666, 6.62, 21.047], [2.996, 4.963, 23.172], [0.484, 3.175, 24.552], [0.126, 9.886, 13.489], [8.354, 8.33, 23.518], [9.868, 1.21, 24.84], [6.956, 4.587, 15.53], [10.287, 4.816, 21.411], [10.26, 1.549, 21.431], [7.352, 10.123, 23.516], [7.01, 1.196, 17.116], [9.888, 5.001, 24.892], [7.652, 2.52, 18.637], [5.369, 8.178, 22.734], [7.39, 6.685, 22.504], [4.618, 9.787, 20.542], [3.914, 6.553, 24.233], [4.28, 10.311, 23.419], [2.551, 0.181, 18.28], [7.834, 0.79, 21.128], [9.075, 1.387, 19.684], [2.366, 1.35, 21.06], [5.061, 1.71, 21.204], [0.66, 10.06, 24.446], [2.026, 8.267, 21.136], [3.744, 5.147, 17.4], [9.804, 7.416, 14.03], [8.447, 0.928, 13.479], [2.401, 7.179, 11.62], [9.181, 5.175, 18.401], [2.639, 9.207, 12.132], [9.731, 2.533, 15.116], [9.884, 9.776, 17.117], [1.753, 2.828, 12.167], [4.031, 1.249, 14.009], [2.728, 2.966, 19.09], [1.496, 1.97, 17.6], [4.52, 6.713, 19.469], [7.053, 4.614, 13.393], [5.07, 4.204, 12.994], [8.224, 6.35, 13.412], [4.762, 8.662, 12.267], [4.81, 7.821, 14.427], [0.38, 6.404, 10.96], [3.701, 10.119, 16.658], [0.955, 6.305, 19.105], [7.82, 2.79, 15.963], [5.202, 3.891, 15.181], [8.03, 10.255, 15.815], [4.222, 7.972, 16.468], [6.576, 6.685, 14.994], [3.946, 6.07, 13.431], [9.474, 7.828, 18.039], [3.185, 3.952, 15.721]]}, "structure_after_r2SCAN": {"cell_angstrom": [10.5, 10.5, 30.0], "elements": "O O Si Si Si O O O Si O O Si O O Si O Si O Si Si O O O O O Si O Si O O O O Si O Si Si O O Si O O O O Si O O O O O O Si O O Si O O O O O O Si O Si O Si Si O O O Si Si O O O O O O O Hf O O Hf O Hf O Hf Hf O Hf O Hf Hf O O Hf O O O Hf O O O O O O Hf O O Hf O O Hf O O Hf O Hf O Hf O Hf Hf Hf O Hf O Hf O O O Hf O O O O O O O O O Hf O O Hf O O O O O O In In In In In O In O O In In O In In In O O O O O O O O In", "tags": "111000111001100110111010000111100000001000100111101011110011111010111000221111211121221112211211222122211221112111112111122122111212121122111112111111111111111111111111111111", "positions_angstrom": [[10.482, 8.308, 11.174], [1.213, 4.882, 12.204], [0.286, 4.875, 15.352], [5.177, 0.056, 6.743], [10.236, 8.836, 7.128], [8.065, 0.122, 8.442], [2.377, 0.561, 12.449], [3.844, 1.194, 10.024], [0.133, 8.329, 14.269], [1.141, 4.42, 7.522], [4.697, 5.555, 5.562], [5.06, 1.986, 10.739], [1.462, 2.325, 10.14], [2.021, 5.082, 5.157], [1.091, 3.98, 5.956], [7.119, 7.42, 11.68], [9.559, 6.0, 17.675], [6.965, 6.523, 6.705], [0.104, 9.567, 10.215], [4.915, 4.808, 9.414], [0.975, 6.349, 9.06], [5.476, 10.496, 8.306], [8.092, 6.882, 9.099], [4.266, 1.364, 6.343], [8.49, 2.088, 6.713], [3.159, 6.142, 5.688], [2.283, 10.496, 5.372], [6.705, 0.198, 9.323], [3.055, 3.054, 13.491], [4.92, 3.602, 10.53], [5.987, 5.774, 10.186], [9.384, 10.019, 6.332], [2.674, 8.983, 5.886], [4.204, 9.258, 6.463], [2.622, 1.268, 6.356], [8.585, 3.684, 6.369], [8.774, 4.814, 7.549], [2.877, 6.382, 7.275], [2.278, 1.08, 9.551], [6.706, 0.15, 6.136], [2.934, 7.616, 5.004], [1.292, 8.655, 6.717], [9.764, 0.231, 11.075], [8.154, 0.487, 6.864], [1.854, 2.555, 5.777], [1.676, 10.11, 10.078], [3.313, 4.994, 9.303], [5.801, 7.863, 18.399], [5.157, 1.856, 12.335], [9.471, 7.399, 6.936], [7.051, -0.095, 14.27], [7.084, 4.106, 5.778], [8.709, 5.617, 11.302], [9.705, 0.444, 12.691], [6.468, 1.635, 10.01], [3.498, 9.36, 14.206], [10.009, 3.853, 5.523], [5.543, 4.683, 7.926], [6.535, 9.205, 13.308], [1.68, 5.187, 14.578], [2.13, 6.051, 13.076], [9.372, 4.557, 14.567], [6.159, 8.747, 11.776], [2.164, 1.002, 7.915], [7.486, 6.341, 10.487], [2.068, 5.464, 8.338], [-0.191, 1.911, 13.128], [6.664, 9.629, 10.532], [1.426, 7.497, 13.76], [8.352, 6.4, 7.568], [6.032, 5.204, 6.452], [10.206, 9.215, 8.709], [8.852, 2.665, 23.108], [1.347, 9.525, 22.489], [6.683, 8.423, 20.956], [2.674, 1.367, 15.748], [7.568, 10.097, 18.176], [5.076, 3.62, 19.688], [2.789, 7.926, 22.938], [0.568, 8.827, 15.776], [7.234, 3.639, 21.067], [7.606, 8.224, 19.199], [9.431, 8.009, 24.753], [5.425, 2.987, 21.868], [1.377, 0.93, 24.414], [2.558, 0.889, 22.751], [7.032, 4.187, 19.084], [4.49, 5.087, 21.867], [3.52, 0.374, 19.396], [3.606, 2.707, 22.904], [8.164, 0.746, 22.903], [0.135, 9.4, 20.846], [9.326, 7.808, 20.512], [6.288, 4.081, 23.648], [5.518, 10.044, 21.805], [9.97, 0.897, 16.364], [9.243, 6.359, 22.867], [6.69, 7.072, 24.679], [5.414, 5.945, 23.728], [0.057, 6.079, 16.366], [9.358, 9.5, 22.613], [0.982, 2.881, 22.614], [1.458, 7.977, 24.568], [6.239, 1.461, 22.847], [4.816, 0.69, 17.84], [0.104, 6.252, 24.328], [1.201, 6.141, 22.629], [9.9, 9.972, 19.012], [3.273, 4.257, 19.249], [1.943, 4.426, 20.788], [1.37, 4.356, 24.637], [5.42, 6.791, 20.743], [0.65, 3.405, 16.024], [-0.438, 2.363, 18.904], [4.62, 6.535, 17.535], [7.085, 6.111, 19.705], [8.197, 4.569, 22.869], [5.864, 4.946, 17.406], [0.573, 2.737, 20.581], [5.759, 0.71, 14.857], [0.056, 6.219, 20.851], [2.501, 4.502, 22.929], [-0.011, 2.714, 24.308], [-0.024, 9.757, 13.466], [7.86, 7.868, 23.274], [9.373, 0.748, 24.596], [6.711, 4.437, 15.626], [9.768, 4.36, 21.196], [9.769, 1.114, 21.197], [6.857, 9.662, 23.272], [6.523, 0.923, 16.974], [9.394, 4.539, 24.649], [7.244, 2.203, 18.425], [4.874, 7.717, 22.491], [6.891, 6.219, 22.281], [4.205, 9.285, 20.295], [3.419, 6.092, 23.989], [3.785, 9.85, 23.176], [2.08, -0.251, 17.994], [7.347, 0.338, 20.88], [8.573, 1.02, 19.482], [1.843, 0.845, 20.81], [4.525, 1.252, 20.978], [0.165, 9.598, 24.202], [1.453, 7.814, 20.842], [3.164, 4.834, 17.315], [9.275, 7.522, 14.143], [8.201, 0.653, 13.361], [2.31, 6.993, 11.647], [8.429, 4.809, 17.509], [2.543, 9.02, 12.137], [9.383, 2.363, 15.023], [9.414, 9.456, 16.911], [1.527, 2.66, 12.146], [3.822, 0.999, 13.897], [2.293, 2.517, 18.905], [1.069, 1.614, 17.443], [3.926, 6.255, 19.394], [6.865, 4.413, 13.439], [4.9, 4.002, 13.035], [8.065, 6.1, 13.428], [4.621, 8.415, 11.9], [4.737, 7.606, 14.272], [0.322, 6.304, 10.911], [2.612, 9.527, 16.143], [0.06, 5.779, 18.923], [7.486, 2.566, 15.81], [4.964, 3.682, 15.198], [7.68, 9.952, 15.681], [3.753, 7.712, 16.21], [6.388, 6.492, 14.955], [3.776, 5.869, 13.405], [8.857, 7.5, 17.688], [2.91, 3.56, 15.636]]}, "run_times": ["melt and quench of 2 cells with the learned potential PET-MAD, 64 runs (174 atoms): 3,226 to 5,689 s each on 4 vCPUs (AMD EPYC, Intel Xeon).", "r²SCAN relaxation, 127 runs (174 atoms): 132 to 1,174 s each on 16 vCPUs (AMD EPYC, Intel Xeon).", "HSE06 single point, 4 runs (174 atoms): 539 to 1,012 s each on 16 vCPUs (AMD EPYC, Intel Xeon)."]}